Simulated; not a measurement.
{"material": "amorphous Si₈₇Al₁₃ oxide", "family": "silicate, aluminate and oxynitride glasses", "design": {"Al": 13, "Mg": 0, "Sr": 0, "La": 0, "Y": 0, "Sc": 0, "Ta": 0, "Ti": 0, "nitrogen": 0}, "nominal_atomic_percent": {"Si": 29.64, "Al": 4.43, "O": 65.93}, "method": "A learned potential (a NEP fitted to r²SCAN) cooled 16 melts of about 401 atoms from 4070 K at 7 K/ps in LAMMPS. Anions were kept from pairing in the melts, and any percentage of N in the name is of the anions. The densities and neighbours are the potential's, at 300 K, over the 16 that stayed amorphous. The mean coordination counts the anions around a cation, which lie within 2.4 Å of Al and 2.1 Å of Si. The neighbours are counted in the same way. The rest are means over small cells, which the potential quenched faster. r²SCAN in the DFT code relaxed the atoms without spin, in a cell whose volume the potential had set, and HSE06 was run on the result. A gap lies between a cell's highest filled and lowest empty levels at Γ, so tail and defect states count. The formation energy is from the elements' crystals and O₂ and N₂ molecules, with no correction. The quench is many orders of magnitude faster than any real melt's, and the glass has no hydrogen or pores, so a deposited film may be denser or lighter. This composition may crystallise or unmix when it is really melted.", "check_against_measurements": {"summary": "This method's density was compared with 56 measurements on bulk silicate, aluminate and oxynitride glasses, of which 23 were new after the potential's last refit. It was 4% low on average and 11% low at worst, in the only glass with Ta, and a change between two glasses was off by 3.7% (root mean square). Only one glass had Ti, and every one with nitrogen also had Mg, Sr, Sc, Y or La. The number density is the same quantity over the known mean mass, so it has the same errors. No deposited film was compared, and nor was any gap, formation energy or coordination number.", "properties": {"density": {"bar": "met", "least_change_taken_as_resolved": "8%"}, "number density": {"bar": "met", "least_change_taken_as_resolved": "8%"}}}, "density_g_per_cm3": {"mean": 2.225, "standard_error": 0.012}, "atoms_per_nm3": {"mean": 66.769, "standard_error": 0.347}, "mean_coordination": {"mean": 4.002, "standard_error": 0.004}, "formation_energy_ev_per_atom": {"mean": -2.92, "standard_error": 0.006}, "r2scan_gap_ev": {"mean": 5.067, "standard_error": 0.13}, "hse06_gap_ev": {"mean": 6.171, "standard_error": 0.129}, "each_glass_density_g_per_cm3": [2.225, 2.189, 2.165, 2.255, 2.295, 2.271, 2.271, 2.221, 2.249, 2.286, 2.252, 2.173, 2.18, 2.144, 2.193, 2.23], "neighbours": {"Al": {"O": {"number": 4.021, "distance_angstrom": 1.789}}, "Si": {"O": {"number": 3.999, "distance_angstrom": 1.626}}}, "small_cells": {"asked": 6, "relaxed": 6, "with_hse06": 6, "whose_relaxation_ended_early": 0, "with_crystalline_order": 0}, "run_times": ["a learned potential's quench at 7 K/ps in LAMMPS, 4 melts to a run, 4 runs (399 to 402 atoms): 2,742 to 4,187 s each on 4 vCPUs (AMD EPYC, Intel Xeon).", "a learned potential's quench of 6 small cells in LAMMPS (82 atoms): 323 s on 4 vCPUs (Intel Xeon).", "r²SCAN relaxation, 6 runs (80 to 82 atoms): 19 to 41 s each on 16 vCPUs (AMD EPYC, Intel Xeon).", "r²SCAN single point, 6 runs (80 to 82 atoms): 6 to 11 s each on 16 vCPUs (AMD EPYC, Intel Xeon).", "HSE06 single point, 6 runs (80 to 82 atoms): 13 to 27 s each on 16 vCPUs (AMD EPYC, Intel Xeon)."]}